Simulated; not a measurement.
{"formula": "LaGaSn2", "space_group": "P4/mmm", "property": "optical response and colour of a metal", "method": {"name": "r²SCAN", "program": "dft", "known_error": "In our tests on 21 metals, its reflectance near 633 nm missed the measured one by 4 percentage points in the median, but by 19 to 28 in copper, TiN and AuAl₂, and in an earlier test by 38 in VN."}, "notes": ["The spectrum is that of independent particles, without local fields or spin–orbit coupling. The free electrons' damping isn't calculated, but taken as 0.1 eV. The transitions between bands are smeared by 0.1 eV, and their lifetimes, which would smooth peaks and dips, are left out.", "A reflectance is a flat surface's at normal incidence, and the colour is that of its mirror reflection in daylight. They and ε are means over polarisations. The film is free-standing and has that mean ε, and the sunlight is AM1.5G. The sphere is far smaller than the wavelength, and a value for a range is a mean over photon energy.", "r²SCAN misplaces the f levels of La, so the transitions from or to them are unreliable.", "The lowest plasmon is taken as the first energy at which ε₁ rises through zero with an ε₂ under 2, or under 5 if that zero is sharp. The strongest peak of energy loss can lie far higher. Over 8 eV ε₁ often grazes zero, so the plasmon can be many eV wide, and another zero could have counted. Its energy hasn't been tested against measurement.", "The remaining notes are on the crystal's structure and ground state.", "r²SCAN puts grey tin, the reference for Sn, about 0.1 eV per atom too far below white tin, the metal (against the real difference in Mehl et al., arXiv:2010.07168). So a metal's formation energy can be about 0.1 eV too high for each Sn atom, as our fit to measured intermetallics also finds, with a wide scatter. That changes its energy above the hull only where elemental Sn is a competing phase."], "values": {"unscreened_plasma_energy_of_free_electrons_eV": 5.53, "least_unscreened_plasma_energy_over_polarisations_eV": 4.52, "polarisation_of_plasmon_and_onset": "across c", "lowest_plasmon_eV": 13.43, "interband_onset_eV": null, "reflectance_percent": {"450 nm": 67, "550 nm": 70, "633 nm": 73, "650 nm": 73}, "permittivity_at_633_nm": {"ε1": -19, "ε2": 23}, "interband_ε2": {"0.5 eV": 126, "0.75 eV": 82, "1 eV": 54, "1.25 eV": 46, "1.5 eV": 36, "2 eV": 22, "3 eV": 12, "5 eV": 6.7}, "plasmonic_quality_−ε1/ε2_at_633_nm": 0.81, "colour_CIELAB": {"L*": 87, "a*": 2, "b*": 3, "C*": 4}, "sunlight_absorbed_by_an_opaque_piece_percent": 26, "daylight_through_a_10_nm_film_percent": 20, "width_of_hyperbolic_range_eV": 0.0, "absorption_of_a_small_sphere_in_water_um2_per_um3": {"400 to 700 nm": 13, "700 to 1350 nm": 2.7}, "mean_interband_ε2_from_800_to_2500_nm": 64}, "structure": {"cell": {"a": 4.616, "c": 4.845}, "sites": [["La", "1a", 0, 0, 0], ["Ga", "1c", 0.5, 0.5, 0], ["Sn", "2e", 0, 0.5, 0.5]], "relaxed_in": "r²SCAN", "starting_structure": "a calculated one from the Alexandria database"}, "ground_state": {"method": "r²SCAN", "program": "dft", "energy_above_hull_meV_per_atom": 53, "magnetic_order": "none"}, "notes_on_the_results": {"notes": ["The free electrons' plasma energy is 5.53 eV (6.0 across c and 4.5 along c). The plasmon is given for light polarised across c, where the crystal conducts best. With the transitions between bands, the lowest plasmon lies at 13.43 eV, where that polarisation's ε₁ rises through zero and ε₂, with the free electrons' part, is 0.22.", "For light polarised across c, the ε₂ of the transitions between bands is already over 1 at 0.3 eV, the lowest energy that is looked at, so no onset is given. A clear window, in which it stays under 1 just above the plasmon, is looked for only where the plasmon lies under 5 eV.", "The absorption of a small sphere of it in water has no strong, clear peak between 0.5 and 5 eV, but rises to 80 μm² per μm³ by 5 eV. The sphere's plasmon needs ε₁ near −3.5 and a small ε₂."]}, "run_times": {"this_property": ["r²SCAN single point with independent-particle optics (4 atoms, 588 k-points, 294-point k-mesh for the optics, 69 bands, k·p interpolation between the k-points): 37 s on 4 vCPUs (AMD EPYC)."]}}